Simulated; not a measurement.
{"material": "amorphous SiO₂/largely crystalline HfO₂ with an oxide layer of 75% Te and 25% Sr", "family": "dipole layers between amorphous silica and largely crystalline hafnia", "design": {"dopant": "Sr", "codopant": "Te", "share": 75}, "added_cations_1e14_per_cm2": {"Sr": 1.81, "Te": 5.44}, "method": "Learned potentials made this structure. NEP89 quenched the two films, and PET-MAD relaxed them, and then, with every mass set to 25 u, melted the middle of the stack at 5000 K, held it at 3200 K for 4.5 ps, cooled it to 1400 K in 9 ps and then to 100 K, and relaxed it. r²SCAN at 500 eV (PAW, Γ point, dipole correction) then relaxed it for up to 12 steps, towards 0.12 eV/Å. Atoms tagged 0 stayed where the potentials put them, and those tagged 2 moved as one body. The undoped stacks' and crystalline oxides' values were calculated beforehand in the DFT code, with the same PAW files. A threshold shift is the vacuum step of a blank, which is the same stack with a layer of HfO₂, less this stack's.", "check_against_measurements": "This method missed its check: for six elements, differences between mean shifts were 0.32 V off, where 0.25 was allowed and predicting no change gives 0.44. That supports a large change's direction, and not its size. The other quantities are unchecked. Measured with Sr alone, in other stacks: the most negative of five caps of unknown dose (Kirsch et al., Applied Physics Letters, 2008), whose shifts were 0.25 to 0.6 V in size (Sivasubramani et al., VLSI Symposium 2007). No measured shift was compared for Te.", "limits": "There is no silicon channel, gate metal or fixed charge, and the layer was put at the interface by hand. The potentials have no explicit long-range electrostatics. PET-MAD's energies favour large dipoles more than r²SCAN's do, so it probably exaggerates differences between layers. The slab's free faces can set its gap. The melt's height is fixed by an assumed volume for each oxide, which the added thickness mostly repeats.", "note": "This is one small glass. Its step scatters from glass to glass by 0.6 to 1.2 V, depending on the layer, so only the mean of many is a prediction. A state's shares are as the DFT code divides it among the atoms, and another division would give other shares.", "zero_of_the_shifts": "The blank only adds HfO₂ to HfO₂, which should shift nothing, yet its vacuum step lies 0.26 ± 0.05 V from that of the stack with no layer, for an unknown cause. So the zero of these shifts is unsure by about that much, and those from the blank were mostly more negative than the measured ones.", "threshold_shift_of_all_cells_V": {"mean": -0.873, "standard_error": 0.079, "cells": 127, "mean_from_the_stack_with_no_layer": -0.61}, "r2SCAN": {"vacuum_step_hafnia_less_silica_eV": -0.522, "slab_gap_eV": 2.346, "highest_filled_state_shares": {"O": 0.95, "Si": 0.0, "Hf": 0.04, "Sr": 0.0, "Te": 0.0}, "lowest_empty_state_shares": {"O": 0.42, "Si": 0.01, "Hf": 0.0, "Sr": 0.01, "Te": 0.55}, "threshold_shift_V": -0.9, "largest_force_left_eV_per_angstrom": 0.092, "dopants": {"Sr": {"effective_coordination_number": 5.01, "oxygen_bond_angstrom": 2.578, "share_of_its_oxygens_on_Si": 0.7, "share_of_its_oxygens_on_Hf": 0.1}, "Te": {"effective_coordination_number": 3.27, "oxygen_bond_angstrom": 1.928, "share_of_its_oxygens_on_Si": 0.32, "share_of_its_oxygens_on_Hf": 0.53}}, "Si_O_Si_bridges": 42, "oxygens_on_one_Si": 12, "O_O_bonds": 0}, "structure_from_the_learned_potentials": {"cell_angstrom": [10.5, 10.5, 30.0], "elements": "O O Si O O O O O O Si Si O Si Si Si O O O Si O O O Si O O O Si Si O O Si O O O Si O Si O O Si O O O O O Si O Si O Si Si O O Si Si Si O O O O O Si O O O O Si Si O O O O Hf Hf O Hf O O Hf O Hf O O Hf Hf O Hf O Hf O O O O O O Hf O O O O O Hf O Hf O O Hf Hf O O Hf O O O O O O O O O Hf O O O O Hf O O Hf Hf Hf O O Hf O Hf Hf O O O O O Hf O O O Sr Te O O O O O O Te O Sr O Te Te Te O Te O O O", "tags": "1000010001111101010001000001111010010001110111011001110010010001001010101112121211112221212222111111221111212121222121221211221211112222222211221111111111111111111111", "positions_angstrom": [[5.043, 4.405, 10.224], [2.27, 1.735, 8.481], [4.449, 5.534, 6.283], [8.019, 7.15, 5.291], [8.524, 3.012, 6.515], [9.84, 6.765, 10.469], [5.318, 6.712, 5.542], [0.569, 9.319, 8.731], [6.514, 10.289, 7.781], [2.768, 0.706, 9.706], [3.06, 7.251, 11.883], [5.895, 8.523, 9.815], [0.454, 1.114, 11.65], [2.616, 9.332, 14.052], [6.81, 8.898, 8.598], [6.731, 10.482, 15.731], [5.598, 1.404, 5.918], [8.33, 9.078, 9.235], [6.651, 0.181, 6.183], [6.735, 7.722, 7.489], [9.37, 0.597, 7.934], [3.289, 10.452, 13.046], [8.494, 4.187, 7.628], [1.124, 5.967, 8.406], [9.398, 8.479, 6.982], [2.342, 7.92, 7.26], [1.857, 1.486, 6.893], [9.887, 3.572, 10.238], [4.01, 1.08, 10.706], [3.994, 5.996, 12.208], [10.394, 9.46, 15.732], [7.057, 4.287, 8.328], [3.46, 3.611, 12.259], [2.818, 5.676, 6.189], [5.484, 4.293, 8.673], [1.316, 2.067, 12.663], [4.62, 2.615, 6.416], [8.17, 0.663, 5.746], [8.886, 5.684, 7.212], [5.712, 8.564, 11.411], [2.335, 7.923, 13.195], [6.415, 5.396, 17.266], [1.88, 10.378, 6.661], [4.102, 8.366, 11.43], [10.143, 2.063, 10.637], [0.714, 6.079, 9.998], [4.791, 5.529, 7.879], [2.173, 3.294, 13.206], [5.84, 10.078, 12.02], [1.972, 9.331, 7.895], [1.638, 6.504, 6.94], [8.584, 4.007, 11.127], [9.912, 0.144, 12.356], [4.687, 4.598, 11.804], [9.27, 1.555, 6.611], [6.573, 7.714, 5.869], [1.9, 6.891, 10.826], [0.367, 1.914, 6.334], [4.869, 4.063, 5.684], [5.288, 1.77, 13.068], [4.868, 2.918, 8.017], [9.285, 6.987, 6.329], [3.149, 9.836, 8.887], [6.739, 7.599, 12.187], [9.59, 3.572, 8.656], [6.321, 9.27, 5.396], [4.559, 0.64, 12.2], [9.541, 9.507, 8.238], [1.552, 0.354, 10.727], [3.066, 2.214, 6.096], [0.68, 4.516, 10.52], [0.346, 6.641, 5.938], [4.758, 4.561, 20.529], [6.705, 7.016, 18.836], [10.258, 5.638, 21.13], [3.158, 0.727, 23.172], [5.559, 8.379, 17.179], [8.407, 9.819, 22.693], [4.817, 9.774, 20.629], [6.656, 7.414, 24.706], [10.391, 1.214, 18.279], [1.584, 5.376, 19.033], [3.09, 8.608, 20.692], [8.566, 4.742, 20.519], [10.157, 5.975, 23.183], [3.153, 4.601, 24.657], [8.411, 3.31, 24.28], [5.627, 8.189, 19.947], [4.909, 8.562, 24.277], [9.116, 2.805, 17.473], [1.409, 7.091, 22.891], [4.906, 1.846, 22.886], [4.908, 7.093, 22.888], [3.155, 9.851, 24.64], [7.098, 3.415, 19.657], [8.431, 10.105, 20.53], [1.869, 0.152, 18.73], [8.281, 0.932, 18.929], [10.391, 0.407, 16.48], [10.231, 0.432, 21.118], [10.156, 7.413, 24.706], [3.158, 5.974, 23.183], [6.606, 0.333, 21.053], [1.163, 4.11, 20.462], [4.621, 5.957, 18.946], [9.852, 3.254, 20.268], [6.657, 5.977, 23.18], [3.164, 1.764, 19.147], [10.161, 2.161, 24.7], [1.348, 2.586, 18.838], [8.408, 8.565, 24.278], [10.022, 9.784, 19.03], [8.412, 4.569, 22.7], [1.412, 1.845, 22.881], [1.403, 9.817, 22.693], [6.595, 5.653, 20.885], [6.66, 9.857, 24.649], [3.408, 1.304, 16.92], [4.913, 9.818, 22.694], [10.162, 4.603, 24.658], [1.37, 9.736, 20.471], [3.158, 2.157, 24.706], [3.303, 5.802, 21.112], [5.268, 3.318, 15.865], [4.903, 4.567, 22.701], [4.907, 3.31, 24.282], [8.208, 8.253, 19.922], [6.658, 4.604, 24.651], [3.89, 9.532, 17.288], [2.685, 6.966, 19.504], [9.781, 7.78, 18.563], [3.169, 3.242, 20.628], [8.406, 7.094, 22.889], [10.159, 0.726, 23.173], [6.657, 2.164, 24.702], [1.408, 8.561, 24.278], [6.657, 0.728, 23.175], [3.16, 7.411, 24.709], [10.157, 9.855, 24.648], [8.409, 1.845, 22.887], [0.838, 7.843, 19.871], [3.094, 0.626, 20.981], [1.41, 3.31, 24.279], [1.408, 4.566, 22.698], [3.598, 9.289, 15.307], [2.914, 8.011, 17.85], [7.804, 0.91, 13.59], [7.014, 8.634, 15.808], [0.103, 8.22, 16.753], [2.755, 2.956, 14.701], [9.08, 3.03, 13.879], [9.019, 9.192, 14.846], [8.81, 5.904, 13.095], [4.575, 3.43, 18.552], [7.383, 2.4, 18.09], [1.087, 4.548, 13.452], [10.115, 8.308, 12.463], [8.61, 6.016, 18.912], [4.641, 4.812, 17.192], [7.654, 5.69, 11.481], [4.246, 1.828, 15.27], [4.639, 0.214, 18.844], [9.815, 4.62, 14.282], [6.22, 4.68, 12.447], [1.077, 9.557, 14.55], [7.972, 8.075, 17.379]]}, "structure_after_r2SCAN": {"cell_angstrom": [10.5, 10.5, 30.0], "elements": "O O Si O O O O O O Si Si O Si Si Si O O O Si O O O Si O O O Si Si O O Si O O O Si O Si O O Si O O O O O Si O Si O Si Si O O Si Si Si O O O O O Si O O O O Si Si O O O O Hf Hf O Hf O O Hf O Hf O O Hf Hf O Hf O Hf O O O O O O Hf O O O O O Hf O Hf O O Hf Hf O O Hf O O O O O O O O O Hf O O O O Hf O O Hf Hf Hf O O Hf O Hf Hf O O O O O Hf O O O Sr Te O O O O O O Te O Sr O Te Te Te O Te O O O", "tags": "1000010001111101010001000001111010010001110111011001110010010001001010101112121211112221212222111111221111212121222121221211221211112222222211221111111111111111111111", "positions_angstrom": [[5.082, 4.434, 10.232], [2.27, 1.735, 8.481], [4.449, 5.534, 6.283], [8.019, 7.15, 5.291], [8.524, 3.012, 6.515], [10.022, 6.821, 10.551], [5.318, 6.712, 5.542], [0.569, 9.319, 8.731], [6.514, 10.289, 7.781], [2.825, 0.726, 9.672], [3.191, 7.22, 11.871], [5.92, 8.44, 9.8], [0.532, 1.141, 11.625], [2.865, 9.438, 13.822], [6.81, 8.898, 8.598], [6.781, 10.113, 15.536], [5.598, 1.404, 5.918], [8.329, 9.081, 9.228], [6.651, 0.181, 6.183], [6.735, 7.722, 7.489], [9.37, 0.597, 7.934], [3.519, 10.571, 12.812], [8.494, 4.187, 7.628], [1.124, 5.967, 8.406], [9.398, 8.479, 6.982], [2.342, 7.92, 7.26], [1.857, 1.486, 6.893], [9.957, 3.584, 10.224], [4.167, 1.136, 10.485], [4.049, 5.95, 12.333], [10.795, 9.74, 15.595], [7.057, 4.287, 8.328], [3.453, 3.603, 12.2], [2.818, 5.676, 6.189], [5.484, 4.293, 8.673], [1.324, 2.088, 12.693], [4.62, 2.615, 6.416], [8.17, 0.663, 5.746], [8.886, 5.684, 7.212], [5.887, 8.57, 11.406], [2.36, 8.035, 13.029], [7.057, 5.128, 16.918], [1.88, 10.378, 6.661], [4.309, 8.303, 11.55], [10.273, 2.076, 10.565], [0.84, 6.088, 10.017], [4.791, 5.529, 7.879], [2.185, 3.329, 13.204], [6.027, 10.135, 11.843], [1.972, 9.331, 7.895], [1.638, 6.504, 6.94], [8.671, 3.992, 11.15], [9.946, 0.165, 12.242], [4.738, 4.566, 11.826], [9.27, 1.555, 6.611], [6.573, 7.714, 5.869], [2.15, 6.813, 10.713], [0.367, 1.914, 6.334], [4.869, 4.063, 5.684], [5.526, 1.929, 12.695], [4.868, 2.918, 8.017], [9.285, 6.987, 6.329], [3.149, 9.836, 8.887], [6.977, 7.681, 12.179], [9.59, 3.572, 8.656], [6.321, 9.27, 5.396], [4.774, 0.735, 11.952], [9.541, 9.507, 8.238], [1.678, 0.385, 10.76], [3.066, 2.214, 6.096], [0.753, 4.52, 10.503], [0.346, 6.641, 5.938], [5.359, 4.514, 20.107], [7.271, 6.926, 18.478], [10.832, 5.631, 20.674], [3.738, 0.738, 22.738], [6.114, 7.84, 16.621], [8.988, 9.83, 22.259], [5.364, 9.79, 20.191], [7.236, 7.425, 24.272], [10.89, 1.446, 18.228], [2.227, 5.498, 18.562], [3.655, 8.618, 20.378], [9.155, 4.716, 20.087], [10.737, 5.986, 22.749], [3.734, 4.612, 24.223], [8.991, 3.321, 23.845], [6.109, 8.24, 19.333], [5.489, 8.573, 23.843], [9.504, 3.025, 17.189], [1.989, 7.102, 22.457], [5.486, 1.856, 22.452], [5.488, 7.104, 22.454], [3.736, 9.862, 24.206], [7.508, 3.418, 19.376], [8.958, 10.079, 20.129], [2.216, 0.362, 18.51], [8.769, 1.045, 18.633], [10.77, 0.644, 16.379], [10.777, 0.529, 20.66], [10.736, 7.424, 24.272], [3.738, 5.985, 22.749], [7.14, 0.313, 20.632], [1.815, 4.219, 19.97], [5.236, 5.91, 18.523], [10.471, 3.232, 19.747], [7.237, 5.988, 22.746], [3.696, 1.769, 18.735], [10.742, 2.171, 24.266], [1.979, 2.789, 18.362], [8.988, 8.576, 23.844], [10.476, 9.775, 18.695], [8.993, 4.58, 22.266], [1.992, 1.856, 22.447], [1.983, 9.827, 22.259], [7.189, 5.712, 20.44], [7.24, 9.868, 24.215], [3.896, 1.208, 16.58], [5.493, 9.828, 22.26], [10.742, 4.614, 24.223], [1.922, 9.739, 20.116], [3.738, 2.168, 24.272], [3.885, 5.79, 20.664], [5.6, 3.272, 15.417], [5.483, 4.578, 22.266], [5.487, 3.321, 23.847], [8.724, 8.201, 19.587], [7.238, 4.614, 24.217], [4.827, 9.477, 16.746], [3.367, 7.061, 19.089], [10.343, 7.811, 18.233], [3.754, 3.249, 20.219], [8.986, 7.105, 22.455], [10.74, 0.736, 22.739], [7.238, 2.174, 24.268], [1.988, 8.571, 23.843], [7.238, 0.739, 22.74], [3.74, 7.422, 24.275], [10.737, 9.866, 24.214], [8.989, 1.856, 22.452], [1.473, 7.876, 19.433], [3.701, 0.633, 20.565], [1.99, 3.32, 23.845], [1.988, 4.576, 22.264], [3.97, 9.218, 14.935], [3.63, 8.239, 17.528], [7.903, 0.953, 13.433], [7.605, 8.405, 15.438], [0.597, 8.386, 16.433], [2.881, 3.024, 14.658], [9.112, 3.002, 13.924], [9.36, 9.455, 14.758], [8.877, 5.84, 13.16], [5.079, 3.423, 18.093], [7.829, 2.457, 17.763], [1.079, 4.544, 13.51], [10.263, 8.351, 12.473], [9.206, 5.978, 18.504], [5.222, 4.818, 16.775], [7.753, 5.661, 11.558], [4.434, 1.881, 14.918], [5.196, 0.227, 18.394], [9.836, 4.559, 14.408], [6.284, 4.703, 12.456], [1.409, 9.897, 14.364], [8.501, 8.072, 17.068]]}, "run_times": ["melt and quench of 2 cells with the learned potential PET-MAD, 64 runs (166 atoms): 2,461 to 4,590 s each on 4 vCPUs (AMD EPYC, Intel Xeon).", "r²SCAN relaxation, 128 runs (166 atoms): 135 to 1,340 s each on 16 vCPUs (AMD EPYC, Intel Xeon).", "HSE06 single point, 3 runs (166 atoms): 553 to 999 s each on 16 vCPUs (AMD EPYC, Intel Xeon)."]}